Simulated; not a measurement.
{"formula": "Sc2MgPd4Ga", "space_group": "R-3m", "property": "Bader charges", "method": {"name": "r²SCAN, with Bader's analysis of the density", "program": "our DFT code", "known_error": "In our tests on over 100 crystals, our DFT code's and VASP's mean charges of an element differed by 0.01 e in the median, and by about 0.3 e at most, in perchlorates, where our DFT code's match a calculation with all the electrons."}, "notes": ["Sites are numbered by element in the order of the structure's list, and are given only where an element's atoms differ by 0.05 e or more.", "A Bader charge is not an oxidation state: in a salt it's usually smaller, and in an alloy it also counts how the atoms share the space.", "Our own script averages the atoms' charges, and gives any maximum of the density on a bond between two like atoms of a non-metal or metalloid to those atoms.", "Electrons between the atoms, as in an electride, count as an atom's unless the density has a maximum there."], "structure": {"cell": {"a": 4.522, "c": 22.156}, "sites": [["Sc", "6c", 0, 0, 0.2483], ["Mg", "3a", 0, 0, 0], ["Pd", "6c", 0, 0, 0.1261], ["Pd", "6c", 0, 0, 0.3765], ["Ga", "3b", 0, 0, 0.5]], "relaxed_in": "r²SCAN", "starting_structure": "a calculated one from the Alexandria database"}, "values": {"mean_charges_e": {"Sc": 1.64, "Mg": 1.57, "Pd": -1.26, "Ga": 0.19}, "charges_of_unlike_sites_e": {"Pd1": -1.1, "Pd2": -1.42}, "mean_basin_volumes_Å3": {"Sc": 10.2, "Mg": 5.7, "Pd": 22.5, "Ga": 14.8}}, "ground_state": {"method": "r²SCAN", "program": "our DFT code", "energy_above_hull_meV_per_atom": 11, "magnetic_order": "none"}, "run_times": {"this_property": ["Our DFT code, r²SCAN single point with Bader charges (8 atoms, 864 k-points): 20 s on 4 vCPUs (AMD EPYC)."]}}